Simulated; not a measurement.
{"formula": "Nb3Se5Cl7", "space_group": "P2_1/m", "property": "the band gap as a Kohn–Sham gap plus an explicit derivative discontinuity", "method": {"name": "the GLLB-SC potential, starting from the crystal as relaxed in r²SCAN+rVV10", "program": "GPAW 26.7.0", "run_in": "GLLB-SC", "in_general": "Kuisma and colleagues' potential (2010) models exact exchange, and jumps when an electron is added. It runs self-consistently on the ground state's structure, in any antiferromagnetic order, without spin–orbit coupling. Against measured gaps (Tran and Blaha's list, 2017), at measured cells, ours err by 0.35 eV without bias for 29 common s–p semiconductors. They average 0.8 eV too high for 19 wide-gap insulators, and 0.9 too low for four copper(I) compounds. GPAW gives the levels and the discontinuity, and our own scripts find the band edges. Any check in JDFTx uses pseudopotentials from an atomic solver of our own, since it can't read GPAW's files."}, "values": {"band_gap_in_GLLB-SC_in_eV": 1.81, "excess_of_the_least_direct_gap_over_the_band_gap_in_GLLB-SC_in_eV": 0.04}, "structure": {"cell": {"a": 7.62, "b": 12.661, "c": 8.093, "beta": 106.88}, "sites": [["Nb", "2e", 0.0958, 0.25, 0.018], ["Nb", "4f", 0.4769, 0.1096, 0.4405], ["Se", "2e", 0.0719, 0.25, 0.7322], ["Se", "4f", 0.2112, 0.5298, 0.3728], ["Se", "4f", 0.3131, 0.026, 0.6548], ["Cl", "2e", 0.2103, 0.25, 0.3713], ["Cl", "2e", 0.5547, 0.25, 0.6833], ["Cl", "2e", 0.6754, 0.25, 0.3525], ["Cl", "4f", 0.1078, 0.6171, 0.9613], ["Cl", "4f", 0.3526, 0.1169, 0.0984]], "relaxed_in": "r²SCAN+rVV10", "starting_structure": "a measured one from the Crystallography Open Database"}, "notes_on_the_results": {"notes": ["Band gap in GLLB-SC, by GPAW, on the structure that r²SCAN+rVV10 gave: 1.81 eV, indirect, from the zone-boundary point k = (0.5, 0, 0) to the zone-boundary point k = (0, 0, 0.5). The least direct gap is 1.84 eV, at the zone-boundary point k = (0.5, 0, 0). Here k is in the reciprocal axes of the conventional cell.", "The Kohn–Sham levels lie 1.37 eV apart, and the derivative discontinuity raises the empty ones by 0.44 eV.", "Band gap in r²SCAN+rVV10 itself, by our DFT code in the ground state: 1.25 eV, indirect, from the zone-boundary point k = (0.5, 0, 0) to the zone-boundary point k = (0, 0, 0.5)."]}, "run_times": {"this_calculation": ["GPAW, GLLB-SC ground state and band-edge search (30 atoms, 12 k-points): 1.8 h on 16 vCPUs (AMD EPYC)."]}}